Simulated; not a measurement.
{"formula": "Ag2SO3", "space_group": "P2_1/c", "property": "point defect", "of": {"defect": "O vacancy", "site": ["O", "4e", 0.3462, 0.2196, 0.784]}, "method": {"name": "r²SCAN supercell at one k-point, searched from several starting structures in PBEsol, corrected for its size, and set against HSE06's band edges", "program": "VASP 6.6.1, with our DFT code for the band edges and the permittivity, and pydefect 0.10.1 for the correction", "known_error": "Seven anion vacancies' levels were 0.6 eV from measured ones on average; formation energies were 0.5 eV off for Schottky and Frenkel pairs, nearly all in halides, and a like calculation of neutral oxygen vacancies was 0.8 eV off."}, "notes": ["Only the nearest neighbours are listed, so longer bonds may be left out.", "The remaining notes are on the crystal's structure and ground state.", "r²SCAN puts Cu's and Ag's filled d levels too high, so such a compound's gap is typically 0.8 to 1.5 eV too narrow, and can close."], "caution": "Some of these results are doubtful; see the notes after them.", "structure": {"cell": {"a": 4.603, "b": 8.01, "c": 10.276, "beta": 111.88}, "sites": [["Ag", "4e", 0.069, 0.0217, 0.2027], ["Ag", "4e", 0.3652, 0.1129, 0.5641], ["S", "4e", 0.313, 0.7076, 0.6201], ["O", "4e", 0.1644, 0.6238, 0.1281], ["O", "4e", 0.3086, 0.6944, 0.4721], ["O", "4e", 0.3462, 0.2196, 0.784]], "relaxed_in": "r²SCAN", "starting_structure": "a measured one from the Crystallography Open Database"}, "values": {"stable_charges": null, "transition_levels": null, "formation_energy_with_fermi_level_at_valence_band_top_eV": null, "formation_energy_with_fermi_level_in_mid_gap_eV": null}, "ground_state": {"method": "r²SCAN", "program": "our DFT code", "energy_above_hull_meV_per_atom": 97, "magnetic_order": "none"}, "notes_on_the_results": {"notes": ["Charges from +2 to −4 were calculated, in a supercell of 96 atoms whose images lie 12.2 Å apart. There, at one mean-value k-point, away from Γ, VASP relaxed 17 defect structures with PBEsol, and then, with r²SCAN, the best at each charge that the defect held. A relaxation stops, often at its first step in the second functional, once it is predicted to gain under 4 meV more in the first or 8 meV in the second, and that gain is counted. One that runs out of steps may have up to 50 meV left. The size correction (after Kumagai and Oba) uses a static permittivity of 8.4 to 11.1 by axis. Of three sites it is on the one that is lowest at a charge of +2, by 0.06 and 0.11 eV in PBEsol. Its other charges were started only there, and on another site its levels may differ.", "The band edges are HSE06's, by our DFT code, 3.5 eV apart. Aligned by the mean electrostatic potential, HSE06's valence-band top lies 0.67 eV below r²SCAN's, and its conduction-band bottom 0.31 eV above r²SCAN's, whose gap is 2.54 eV with the supercell's settings. Unless it is said below, a deep level stays put while those edges move, so its depth changes by that edge's shift.", "The defect's levels aren't settled, since at a charge of −4 the whole cell rearranged. Started from the same rearrangement, the perfect supercell gains nothing that matters in PBEsol, so the rearrangement is the defect's own, and reaches too far for this cell.", "The study goes on without counting those runs of the defect, so none of the numbers below is settled. That leaves no calculated state at a charge of −4, though one there may be stable. It may lie far lower, so any formation energy below may be far too high, and any charge beyond those that were calculated is a guess. As the Fermi level rises through the gap, the defect's charge goes from +2 to +1, then 0, then −1, then −2, then −3. (+2/+1) lies 0.40 eV above the valence-band top and 3.11 eV below the conduction-band bottom. (+1/0) lies 1.32 eV above the valence-band top and 2.19 eV below the conduction-band bottom. (0/−1) lies 2.87 eV above the valence-band top and 0.64 eV below the conduction-band bottom. (−1/−2) lies 2.90 eV above the valence-band top and 0.61 eV below the conduction-band bottom. (−2/−3) lies 3.13 eV above the valence-band top and 0.38 eV below the conduction-band bottom.", "At a charge of +2, its nearest S (at first 1.51 Å away) moves about 0.1 Å inwards. At a charge of +1, with one unpaired electron and 84% of the atoms' spin on one S, two O and one Ag, its nearest S (at first 1.51 Å away) moves about 0.1 Å inwards. At a charge of 0, one Ag atom nearby moves 1.5 Å towards the site, and then has 2 O at 2.24 to 2.45 Å and 1 S at 2.43 Å. At a charge of −1, with one unpaired electron and 51% of the atoms' spin on four Ag and one O, one Ag atom nearby moves 1.6 Å towards the site, and then has 2 O at 2.29 to 2.51 Å, 1 S at 2.48 Å and 1 Ag at 2.78 Å. At a charge of −2, one Ag atom nearby moves 1.4 Å towards the site, and then has 2 O at 2.44 to 2.63 Å, 1 S at 2.62 Å and 4 Ag at 2.74 to 2.93 Å, while one other Ag atom moves 0.9 Å towards the site.", "Formation energy, not settled: 1.43 eV with the Fermi level in mid-gap (−0.29 eV at the valence-band top and −0.20 eV at the conduction-band bottom), under the conditions of growth that favour the defect most, with a chemical potential, counted from the element at 0 K, of −1.63 eV for O, in equilibrium with solid AgS₂ (structure by analogy), solid Ag₃SO₄ from our own calculations and solid Ag₂S₂O₇ from the Materials Project. Where the energy is below zero, the defect would form until it had moved the Fermi level. These energies put the crystal 97 meV per atom above its competing phases of other formulas, so it is taken as level with them, which narrows the chemical potentials' range or fixes them.", "At a charge of +1 the defect can capture an electron from the conduction-band bottom, which frees 2.19 eV. Its luminescence isn't settled, since its levels aren't, so these numbers are only for information. The atoms then rearrange, by 18.1 amu^½ Å in mass-weighted distance, and give 0.79 eV to phonons, so the emission peaks at 1.40 eV. Of that relaxation, 0.22 eV is the correction for the cell's size, mostly for the ions' polarisation beyond it. The motion and its forces are only those within the cell. An atom moves by 1.5 Å or more, so that distance is too long if a like site lies nearer. By the forces that set off that motion, the phonons' mean energy is 62 meV, and so the Huang–Rhys factor is 13. That makes the band 0.52 eV wide at half its height in the cold, and 0.57 eV at 300 K. The two states' parabolas cross 0.62 eV up, which is the classical barrier to capture without light. Any error in HSE06's gap passes into these energies.", "At a charge of −4 at least one starting structure didn't settle, or rearranged the whole cell, and is left out. At a charge of −3 the defect has more electrons than its kind usually holds. The extra electrons may be trapped on the host's atoms beside it, and no run shows whether they would be lower if trapped far away.", "These further numbers aren't settled. A state at a charge of −4 isn't counted, since the whole cell rearranged. If it is counted, then by r²SCAN's own states, at +2, +1, 0, −1, −2, −3 and −4, (0/−4) lies 0.73 eV below the conduction-band bottom."]}, "run_times": {"this_property": ["Our DFT code, r²SCAN single point (24 atoms, 36 k-points): 14 s on 4 vCPUs (AMD EPYC).", "Our DFT code, HSE06 single point with band energies (24 atoms, 45 k-points, bands at 3 k-points): 5.0 min on 16 vCPUs (AMD EPYC).", "Our DFT code, r²SCAN single point with band energies (24 atoms, 64 k-points, bands at 4 k-points): 10 s on 16 vCPUs (AMD EPYC).", "Our DFT code, r²SCAN DFPT Γ-point phonons, permittivity and Born charges with their ground state (24 atoms, 54 k-points, further k-points of its own for the field's response): 6 s on one H100 GPU.", "pydefect, finite-size charge corrections, 22 runs: 2 to 4 s each on 4 vCPUs, summing to 57 s.", "Its runs, timed or not, include those on the perfect crystal, and any on an element, but not those behind its hull of competing phases."]}}